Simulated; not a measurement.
{"formula": "Fe2O(SO4)2", "space_group": "C2/m", "property": "surface energy and band edges", "of": {"face": "(1 1 -1)", "termination": "O (out of OS), with O at 0.61 Å, S (out of OS) at 1.45 Å and O at 1.71 Å beneath it as cut"}, "method": {"name": "r²SCAN+U (U = 2.5 eV on Fe) on a slab, with HSE06 for the band edges that are marked so", "program": "dft", "known_error": "Magnets with a gap are untested, and on ten faces of other crystals ionisation energies were on average 0.8 eV too low in r²SCAN and 0.4 eV off in HSE06, and up to 1.7 and 1.1 too low. No slab in those tests had a U."}, "notes": ["The slab was started in the crystal's magnetic order, and no other was tried at the face.", "The band edges are the crystal's own, and leave out the face's states in the gap.", "The moments are sizes, for each element's outermost atoms, however deep those lie. Each is within a sphere whose radius is about 0.4 of its atom's shortest bond, so a change in that bond at the face changes the value by that alone.", "The cut isn't flat, but goes round some atoms.", "The cut breaks 6.9 Fe–O (2.01 Å) bonds per nm², for the two new faces together.", "With a U, the d or f electrons at a face may have several states, and no other was sought.", "The slab is bare and stoichiometric. A learned potential (PET-OMat) chose its cut and starting positions, from which r²SCAN+U relaxed it, with its middle held. A reconstruction may have been missed.", "The remaining notes are on the crystal's structure and ground state.", "In our tests on oxides, the gap in r²SCAN with a U missed measured ones by 0.5 eV on average, and was about as often too wide as too narrow.", "r²SCAN+U can choose the wrong magnetic order, or give one to a crystal that really has none."], "caution": "Some of these results are doubtful; see the notes after them.", "structure": {"cell": {"a": 12.9, "b": 6.359, "c": 10.021, "beta": 130.92}, "sites": [["Fe", "4i", 0.0517, 0, 0.4056], ["Fe", "4i", 0.3009, 0, 0.8549], ["S", "4i", 0.1644, 0, 0.0314], ["S", "4i", 0.3922, 0, 0.6267], ["O", "4i", 0.0328, 0, 0.8499], ["O", "4i", 0.124, 0, 0.6474], ["O", "4i", 0.2423, 0, 0.4844], ["O", "4i", 0.2804, 0, 0.0326], ["O", "4i", 0.4271, 0, 0.8023], ["O", "8j", 0.047, 0.3155, 0.3865], ["O", "8j", 0.1745, 0.1864, 0.1262]], "relaxed_in": "r²SCAN+U (U = 2.5 eV on Fe)", "starting_structure": "a calculated one from the Materials Cloud three-dimensional crystals database, as copied in the data set Massive Atomic Diversity", "slab": {"atoms": 156, "thickness_A": 16.0, "surface_cell": {"a": 8.21, "b": 14.38, "gamma": 79.4}}}, "values": {"surface_energy_J_per_m2": 0.53, "ionisation_energy_eV": 9.55, "electron_affinity_eV": 6.75, "ionisation_energy_hse06_eV": 10.47, "electron_affinity_hse06_eV": 6.57, "gap_at_face_eV": 2.27, "filled_surface_states_above_valence_top_eV": 0.41, "empty_surface_states_below_conduction_bottom_eV": 0.12, "tensile_surface_stress_averaged_over_directions_N_per_m": 0.7, "outer_atoms_move_out_from_slab_middle_A": {"O": 0.01}, "moment_within_spheres_of_topmost_atoms_μB": {"Fe": 3.91}, "their_moment_within_spheres_in_the_crystal_μB": {"Fe": 3.98}}, "ground_state": {"method": "r²SCAN+U", "program": "dft", "energy_above_hull_meV_per_atom": 5, "magnetic_order": "antiferromagnetic"}, "notes_on_the_results": {"notes": ["The surface stress isn't converged with thickness: a thinner slab gives 0.9 N/m."]}, "run_times": {"this_property": ["The learned potential PET-OMat, first guess at the structure, which DFT may not use (52 atoms): 18 s on 4 vCPUs (AMD EPYC).", "The learned potential PET-OMat, screening and relaxations of candidate slabs, 5 runs: from 12 s (at most 96 atoms) to 18 min (at most 200 atoms, 8 faces) on 16 vCPUs, summing to 29 min.", "r²SCAN+U relaxation in a fixed cell, 6 runs (spin-polarised, cell with vacuum): from 54 s (52 atoms, 6 k-points, 6 steps) to 14 min (260 atoms, 4 k-points, 7 steps) on 16 vCPUs (AMD EPYC), summing to 32 min.", "r²SCAN+U single point, 12 runs (spin-polarised): from 25 s (52 atoms, 20 k-points) to 7.9 min (260 atoms, 4 k-points, cell with vacuum) on 16 vCPUs (AMD EPYC), summing to 23 min.", "r²SCAN+U single point with band energies, 4 runs (spin-polarised): from 20 s (52 atoms, 12 k-points, bands at 1 k-point) to 13 min (260 atoms, 4 k-points, bands at 14 k-points, cell with vacuum) on 16 vCPUs, summing to 30 min.", "HSE06 single point with band energies (52 atoms, 12 k-points, bands at 6 k-points, spin-polarised): 1.9 min on 32 vCPUs (AMD EPYC).", "HSE06 single point, 2 runs (spin-polarised, cell with vacuum): 44 min (104 atoms, 2 k-points) and 4.0 h (156 atoms, 4 k-points) on 32 vCPUs (AMD EPYC).", "HSE06 single point (52 atoms, 4 k-points, spin-polarised, cell with vacuum): 51 min on 16 vCPUs (AMD EPYC).", "Together these used 195 vCPU-hours.", "These runs were for 3 cuts of its faces together."]}}